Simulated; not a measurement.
{"formula": "BaMnPtO6", "space_group": "P312", "property": "magnetic ground state among collinear orders", "method": {"name": "r²SCAN", "program": "dft", "known_error": "On insulators without a U in our tests, it told rightly whether a magnet has a net moment or is an antiferromagnet in 124 of 135, missed measured ordered moments by 0.4 μB on average, and gave an order to 9 of 22 that really have none. Its competing phases and elements may have used one too. Put on one zero, their energies agreed within 0.13 meV per atom in nine of ten, but about one magnetic run in fifty ended in another state."}, "notes": ["The moments are spins alone, and a site's is that within a sphere whose radius is about 0.4 of its atom's shortest bond.", "The values with spin–orbit coupling rest on a further run, with no atom moved and the spins started along c. All the others leave it out.", "With spin–orbit coupling a gap in r²SCAN is usually too narrow, so it needn't be nearer the real one than the gap without.", "The magnetic orders were compared without spin–orbit coupling, which is strong on Pt, and can change which is lowest."], "caution": "Some of these results are doubtful; see the notes after them.", "values": {"magnetic_order": "antiferromagnetic", "kind_of_order_is_decided_in_this_method": true, "net_moment_μB_per_formula_unit": 0.0, "site_moments_μB": {"Mn": [2.27, -2.27], "Pt": [0.48, -0.48], "O": [0.14, -0.14]}, "with_spin_orbit": {"sizes_of_spin_moments_μB": {"Mn": 2.26, "Pt": 0.45}}, "without_it_on_the_same_k_points": {"sizes_of_spin_moments_μB": {"Mn": 2.27, "Pt": 0.48}}, "list_of_orders": [{"order": "the ground state's order (spins opposed in all of the Mn–Pt pairs at 2.94 Å and all of the Mn–Mn pairs at 5.86 Å)", "energy_meV_per_magnetic_atom": -111}, {"order": "Mn opposed to Pt (spins opposed in all of the Mn–Pt pairs at 2.94 Å and none of the Mn–Mn pairs at 5.86 Å)", "energy_meV_per_magnetic_atom": -109}, {"order": "spins opposed in 2/3 of the Mn–Pt pairs at 2.94 Å and none of the Mn–Mn pairs at 5.86 Å", "energy_meV_per_magnetic_atom": -53}, {"order": "parallel spins", "energy_meV_per_magnetic_atom": 0}]}, "structure": {"cell": {"a": 5.119, "c": 5.71}, "sites": [["Ba", "1a", 0, 0, 0], ["Mn", "1d", "1/3", "2/3", 0.5], ["Pt", "1f", "2/3", "1/3", 0.5], ["O", "6l", 0.0113, 0.3929, 0.6867]], "relaxed_in": "r²SCAN", "starting_structure": "a calculated one from the Alexandria database"}, "ground_state": {"method": "r²SCAN", "program": "dft", "energy_above_hull_meV_per_atom": 79}, "notes_on_the_results": {"notes": ["By their coarse meshes of k-points, the list's energies can be several meV off.", "Spins are opposed in all of the Mn–Pt pairs at 2.96 Å.", "This is the lowest state found from 14 collinear starts. The list's distances and energies, per Mn or Pt atom, are from rougher runs with fewer k-points, on the structure relaxed from parallel spins. With the two compared states relaxed and with the full k-points, this state lies 180 meV per Mn or Pt atom below parallel spins. The list leaves out further states, from −52 up. In the list, the state at 0 is a metal.", "Without a U, the gap in r²SCAN of a compound with moments on an open d shell can be several times too narrow."]}}